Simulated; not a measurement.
{"formula": "AgAl", "space_group": "P-6m2", "property": "electric field gradients and quadrupole couplings", "method": {"name": "r²SCAN", "program": "dft", "known_error": "In our tests on 74 crystals, 83 quadrupole couplings of various elements lay typically 10% from the measured ones, and within 25% four times in five, though small ones can be far off."}, "notes": ["The gradients are for atoms at rest. Vzz is the tensor's principal value of largest size. A coupling is the size of eQVzz/h, for the isotope's tabulated quadrupole moment Q (Stone, IAEA, INDC(NDS)-0833, 2021)."], "caution": "Some of these results are doubtful; see the notes after them.", "values": {"sites": {"Ag": {"Vzz_1e21_V_per_m2": null}, "Al": {"Vzz_1e21_V_per_m2": -0.91, "asymmetry": 0.0, "Vzz_axis": "along c", "isotope": "27Al", "quadrupole_coupling_size_MHz": 3.23, "highest_NQR_line_MHz": 0.969}}}, "structure": {"cell": {"a": 2.926, "c": 4.428}, "sites": [["Ag", "1a", 0, 0, 0], ["Al", "1d", "1/3", "2/3", 0.5]], "relaxed_in": "r²SCAN", "starting_structure": "a calculated one from the Materials Project"}, "ground_state": {"method": "r²SCAN", "program": "dft", "energy_above_hull_meV_per_atom": 22, "magnetic_order": "none"}, "notes_on_the_results": {"notes": ["In 10²¹ V/m², Vzz comes out as −0.14 (asymmetry 0.00) at Ag. That isn't given as a value, since it changes much with the k-points.", "By Löwdin's projections, Al's p orbital along the axis of Vzz holds 0.99 electrons, and the two across it 0.74 each on average. These counts move charge from anions to cations, so they compare only between sites with like neighbours, and to about 0.03 electron. In our tests such counts followed large changes of a gradient, but not always those of about 10%.", "The remaining notes are on the crystal's structure and ground state.", "Another structure of this formula, one from Alexandria in space group Pmmn, lies 22 meV per atom below the crystal."]}, "run_times": {"this_property": ["r²SCAN single point with electric field gradients, 2 runs (2 atoms): 22 s (14,896 k-points) and 43 s (36,100 k-points) on 4 vCPUs (Intel Xeon).", "r²SCAN single point (2 atoms, 7,935 k-points): 24 s on 4 vCPUs (Intel Xeon).", "Together these used 5.9 vCPU-minutes."]}}